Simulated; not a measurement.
{"formula": "Co5Ni4Pt4", "space_group": "I4/m", "property": "orbital make-up of the electronic states", "method": {"name": "r²SCAN, with Löwdin's projections of the states", "program": "our DFT code", "known_error": "In our tests on 61 crystals, our DFT code and VASP agreed within 0.05 eV on a centre and 1 point on a share nine times in ten, but another choice of orbitals often changes a share by 10 to 60% of itself, and typically moves a centre by 0.1 eV, or by 0.3 for an early metal's d and 0.7 for a metal's p."}, "notes": ["Our DFT code projects the states on free atoms' orbitals, made orthogonal by Löwdin's method, and our own script averages over energy, so counts and shares are approximate.", "A shell's centre is the mean energy of the middle 80% of its filled states, over all its element's atoms, and its marks are the means around their 10% and 90% points. Its count includes its share of the bonds, so a formally empty shell has one too.", "Energies are from the Fermi level, and states are counted down to −12 eV. A shell may have gaps between its marks, so its centre is a mean and needn't be a level. Weight in a distant band can pull a mark far out, and the centre too.", "Densities of states are of both spins, and are converged to about 5%, except beside narrow peaks and in dips. Those at the Fermi level are averaged over about 0.1 eV, so beside a steep edge they take in its tail.", "The rest of the states lies in shells that aren't named, such as most elements' outer s, or in no orbital, as between the atoms. Most metals' empty p shells aren't projected on, so their neighbours' counts and shares take in part of that weight.", "These states are calculated without spin–orbit coupling, which would split Pt 5d.", "The remaining notes are on the crystal's structure and ground state.", "r²SCAN puts the magnetic metals Cr, Fe and Co too low in energy beside many of their compounds, so one that has been made can seem unstable, most of all where that element is among its competing phases.", "r²SCAN can give a metal moments that are too large, or that the real one lacks, and can choose the wrong order."], "values": {"filled_shells": {"Co 3d": {"electrons_per_atom": 7.7, "centre_eV": -2.85, "lower_mark_eV": -5.3, "upper_mark_eV": -0.8}, "Ni 3d": {"electrons_per_atom": 8.8, "centre_eV": -2.16, "lower_mark_eV": -4.3, "upper_mark_eV": -0.7}, "Pt 5d": {"electrons_per_atom": 9.0, "centre_eV": -3.92, "lower_mark_eV": -6.1, "upper_mark_eV": -1.1}}, "states_at_the_fermi_level_per_eV_per_atom": 0.88, "mean_states_per_eV_per_atom_in_ranges_from_the_fermi_level": {"−1.5 to 0 eV": 1.39, "−0.3 to 0 eV": 0.83, "0 to 0.3 eV": 0.9, "0 to 1.5 eV": 0.87}, "shares_at_the_fermi_level_percent": {"Ni 3d": 41, "Co 3d": 35, "Pt 5d": 14, "the rest": 9}, "states_at_the_fermi_level_per_eV_per_atom_of_its_element": {"Co 3d": 0.81, "Ni 3d": 1.17, "Pt 5d": 0.41}}, "structure": {"cell": {"a": 9.274, "c": 3.716}, "sites": [["Co", "2a", 0, 0, 0], ["Co", "8h", 0.3166, 0.4621, 0], ["Ni", "8h", 0.076, 0.6083, 0], ["Pt", "8h", 0.1458, 0.2331, 0]], "relaxed_in": "r²SCAN", "starting_structure": "a calculated one from the Alexandria database"}, "ground_state": {"method": "r²SCAN", "program": "our DFT code", "energy_above_hull_meV_per_atom": 36, "magnetic_order": "ferromagnetic"}, "notes_on_the_results": {"notes": ["Within 1.5 eV of the Fermi level the density of states, per eV and atom and averaged over about 0.1 eV, is highest (2.10) at −1.10 eV. Within 1.5 eV of the Fermi level it is lowest (0.33) at the upper end of that range."]}, "run_times": {"this_property": ["Our DFT code, r²SCAN single point with density of states (13 atoms, 10×10×10 k-mesh, 19×19×19 k-mesh for the density of states, spin-polarised): 4.6 min on 16 vCPUs (AMD EPYC)."]}}